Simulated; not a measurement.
{"formula": "Sr2InZrO6", "space_group": "P2_1/c", "property": "magnetic moments under pressure", "method": {"name": "r²SCAN, from cells of slightly less and more volume with the shape and atoms relaxed, at 0 K", "program": "dft", "known_error": "In our tests of r²SCAN on three strongly magnetic metals, the net moment's fall with pressure was within 12% of the measured one in two of them, but three times too small in YFe₂, and in 29 crystals whose d ln m/d ln V was 1 or more, another meta-GGA found no magnetic order in half, and typically differed by a factor of two in the rest."}, "notes": ["The remaining notes are on the crystal's structure and ground state.", "r²SCAN can give a metal moments that are too large, or that the real one lacks, and can choose the wrong order."], "caution": "The crystal's structure or ground state is in some doubt; see the notes after the results.", "values": {"log_moment_slope_with_log_volume": 0.24, "hydrostatic_bulk_modulus_GPa": 133}, "structure": {"cell": {"a": 5.804, "b": 5.877, "c": 10.063, "beta": 125.1}, "sites": [["Sr", "4e", 0.2399, 0.0376, 0.7489], ["In", "2a", 0, 0, 0], ["Zr", "2d", 0.5, 0, 0.5], ["O", "4e", 0.1747, 0.2084, 0.4597], ["O", "4e", 0.25, 0.7168, 0.4573], ["O", "4e", 0.3324, 0.0229, 0.2536]], "relaxed_in": "r²SCAN", "starting_structure": "a calculated one from the Alexandria database"}, "ground_state": {"method": "r²SCAN", "program": "dft", "energy_above_hull_meV_per_atom": 106, "magnetic_order": "ferromagnetic", "kind_of_order_is_decided_in_this_method": false}, "notes_on_the_results": {"notes": ["With 2% less and more volume (steps of 0.02 in ln V), and the shape and atoms relaxed, in the same magnetic order, the pressure changes by +2.80 and −2.53 GPa, which is a bulk modulus of 133 GPa. Each 1% of volume changes a by 0.30%, b by 0.36% and c by 0.33%, and the angles too.", "The integral of the spin density's size, which is 0.12 μB per atom, changes by −0.47% when squeezed and by +0.50% when stretched, so d ln m/d ln V is 0.24. The net moment doesn't change.", "The remaining notes are on the crystal's structure and ground state.", "The crystal's carriers and moments are those of holes in its anions' p bands. A functional without exact exchange spreads such holes too far, and so can a hybrid on the same symmetric structure. A real crystal would probably trap them, on single anions or in bonds between two, and not be a magnetic metal."]}, "run_times": {"this_property": ["r²SCAN relaxation in a fixed cell, 7 runs (20 atoms, 300 k-points, spin-polarised): from 40 s (2 steps) to 84 s (4 steps) on 16 vCPUs (AMD EPYC), summing to 7.1 min."]}}